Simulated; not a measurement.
{"formula": "GeSi64", "space_group": "P-43m", "property": "surface energy and work function", "of": {"face": "(1 1 1)", "terminations": ["Ge, with 16 Si at 1.58 Å beneath it as cut", "16 Si, with Si at 0.67 Å beneath it as cut"]}, "method": {"name": "r²SCAN on a slab", "program": "dft", "known_error": "In our r²SCAN tests, work functions were 0.2 eV too low on average and up to 0.7 (37 faces of 16 crystals), and five elements' mean surface energies within 21% of measurement; compounds' are untested."}, "notes": ["The surface stress is rough: in our test on one face of a metal, it went from 0.8 to 1.9 N/m with the mesh and the thickness.", "The cut breaks 7.7 Si–Si (2.35 to 2.44 Å) and 2.9 Ge–Si (2.50 to 2.78 Å) bonds per nm², for the two new faces together.", "The slab's two sides differ, so its energy and stress are their means, and any pair of numbers is in the order of the terminations.", "The slab is bare and stoichiometric. A learned potential (PET-OMat) chose its cut and starting positions, from which r²SCAN relaxed it, with its middle held. A reconstruction may have been missed, and no other thickness was tried."], "structure": {"cell": {"a": 10.92}, "sites": [["Ge", "1a", 0, 0, 0], ["Si", "4e", 0.1324, 0.1324, 0.1324], ["Si", "4e", 0.2563, 0.2563, 0.2563], ["Si", "4e", 0.6249, 0.6249, 0.6249], ["Si", "4e", 0.7496, 0.7496, 0.7496], ["Si", "6f", 0.2546, 0, 0], ["Si", "6g", 0.2504, 0.5, 0.5], ["Si", "12h", 0.2504, 0.5, 0], ["Si", "12i", 0.1264, 0.1264, 0.6239], ["Si", "12i", 0.3765, 0.3765, 0.1245]], "relaxed_in": "r²SCAN", "starting_structure": "a calculated one from the Open Quantum Materials Database", "slab": {"atoms": 130, "thickness_A": 12.6, "surface_cell": {"a": 15.44, "b": 15.44, "gamma": 60.0}}}, "values": {"mean_surface_energy_J_per_m2": 1.4, "work_function_eV": [4.72, 4.98], "mean_tensile_surface_stress_averaged_over_directions_N_per_m": 0.7, "outer_atoms_move_out_from_slab_middle_A": [{"Ge": -0.13}, {"Si": {"least": -0.58, "greatest": 0.39}}]}, "ground_state": {"method": "r²SCAN", "program": "dft", "energy_above_hull_meV_per_atom": 70, "magnetic_order": "none"}, "notes_on_the_results": {"notes": ["Another cut of this face gives 1.42 J/m², as the mean of its two sides.", "The remaining notes are on the crystal's structure and ground state.", "The ground state's Fermi level lies about 0.3 eV above a gap of about 0.8 eV, with 2 electrons between them for every 65 atoms."]}, "run_times": {"this_property": ["The learned potential PET-OMat, first guess at the structure, which DFT may not use (65 atoms): 10 s on 4 vCPUs (AMD EPYC).", "The learned potential PET-OMat, screening and relaxations of candidate slabs, 6 runs: from 8 s (at most 112 atoms) to 9.2 min (at most 200 atoms, 6 faces) on 16 vCPUs, summing to 16 min.", "r²SCAN relaxation in a fixed cell, 6 runs (cell with vacuum): from 73 s (65 atoms, 16 k-points, 7 steps) to 5.5 min (130 atoms, 12 k-points, 11 steps) on 16 vCPUs, summing to 18 min.", "r²SCAN single point, 9 runs: from 44 s (65 atoms, 150 k-points) to 2.0 min (130 atoms, 20 k-points, cell with vacuum) on 16 vCPUs (AMD EPYC), summing to 13 min.", "r²SCAN single point with band energies (65 atoms, 25 k-points, bands at 14 k-points, cell with vacuum): 92 s on 16 vCPUs (AMD EPYC).", "Together these used 13 vCPU-hours.", "These runs were for 6 cuts of its faces together."]}}